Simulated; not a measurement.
{"formula": "RbCaBiBr6", "space_group": "P312", "property": "refractive index and optical absorption", "method": {"name": "r²SCAN+rVV10 by independent particles, moved to HSE06's gap, without excitons, local fields, phonons or spin–orbit coupling", "program": "dft", "known_error": "In our tests on 54 crystals with direct gaps over 1.2 eV, it missed the refractive index measured below the gap by 3% on average, while Abbe numbers were about a quarter too high, and absorption near the edge was often only half the measured."}, "notes": ["If p, d or f levels of Bi form a band edge, spin–orbit coupling mixes them, which can shrink the spread between polarisations.", "The onsets share the error of HSE06's gap. In our tests on 56 compounds of Tl, Pb or Bi, HSE06 without spin–orbit coupling missed the measured gap by 0.5 eV on average, and was usually too wide.", "Coordinates of k are in the reciprocal axes of the conventional cell.", "The remaining notes are on the crystal's structure and ground state.", "Without spin–orbit coupling, the gap in r²SCAN+rVV10 of a compound of Pb, Bi or Po can be far wider than the real one, as it is in PbTe and Bi₂Te₃.", "With spin–orbit coupling a gap in r²SCAN+rVV10 is usually too narrow, so it needn't be nearer the real one than the gap without."], "caution": "Some of these results are doubtful; see the notes after them.", "structure": {"cell": {"a": 7.457, "c": 7.11}, "sites": [["Rb", "1a", 0, 0, 0], ["Ca", "1d", "1/3", "2/3", 0.5], ["Bi", "1f", "2/3", "1/3", 0.5], ["Br", "6l", 0.3758, 0.0017, 0.7344]], "relaxed_in": "r²SCAN+rVV10", "starting_structure": "a calculated one from the Alexandria database"}, "values": {"refractive_index_at_long_wavelengths": 1.9, "electronic_permittivity": 3.59, "refractive_index_at_589_nm": 1.97, "refractive_index_at_589_nm_by_polarisation": {"across c": 1.97, "along c": 1.95}, "birefringence_at_long_wavelengths": 0.016, "birefringence_at_589_nm": 0.02, "abbe_number": 17, "onset_of_direct_absorption_at_1_per_μm_eV": 4.35, "onset_above_band_gap_eV": 0.0, "onset_of_direct_absorption_at_10_per_μm_eV": 4.51, "direct_absorption_at_589_nm_per_μm": 0, "efficiency_of_an_ideal_solar_cell_0.5_μm_thick_by_direct_absorption_percent": 0.0}, "ground_state": {"method": "r²SCAN+rVV10", "program": "dft", "energy_above_hull_meV_per_atom": 17, "magnetic_order": "none"}, "notes_on_the_results": {"notes": ["Every transition is moved up by 0.48 eV, which makes the least direct gap 4.35 eV, as in HSE06. That is also its band gap.", "The transition across r²SCAN+rVV10's least direct gap, at a point near k = (0.33, 0.33, 0.25), is allowed: its Kane energy 2|p|²/m is 1.61 eV, as a mean over polarisations (2.4 across c and 0.00 along c).", "Some polarisation reaches 1 per μm at 4.35 eV, and at 4.50 eV all of them do, a spread of 0.15 eV. By axis, it is first reached at 4.35 eV across c and 4.50 eV along c.", "Up to 11 eV, the mean ε₂, smoothed by 0.1 eV, has 5 peaks, of which the lowest in energy and the most prominent are 7.0 at 4.9 eV, 6.7 at 5.7 eV, 2.9 at 7.5 eV and 3.4 at 9.4 eV.", "Spin–orbit coupling, which is left out, narrows the least direct gap by 1.15 eV, and may move the onsets by as much."]}, "run_times": {"this_property": ["HSE06 single point with band energies (9 atoms, 3×3×3 k-mesh, bands at 5 k-points): 21 s on 16 vCPUs (AMD EPYC).", "r²SCAN+rVV10 single point with independent-particle optics (9 atoms, 4×4×4 k-mesh, 101 bands, k·p interpolation between the k-points): 31 s on 4 vCPUs (Intel Xeon).", "r²SCAN+rVV10 single point with independent-particle optics (9 atoms, 4×4×4 k-mesh, 1 k-point for the optics, 32 empty bands): 20 s on 4 vCPUs (Intel Xeon).", "Together these used 9.0 vCPU-minutes."]}}